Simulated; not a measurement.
{"material": "amorphous SiO₂/largely crystalline HfO₂ with an oxide layer of 75% Ti and 25% Mo", "family": "dipole layers between amorphous silica and largely crystalline hafnia", "design": {"dopant": "Ti", "codopant": "Mo", "share": 25}, "added_cations_1e14_per_cm2": {"Mo": 1.81, "Ti": 5.44}, "method": "Learned potentials made this structure. NEP89 quenched the two films, and PET-MAD relaxed them, and then, with every mass set to 25 u, melted the middle of the stack at 5000 K, held it at 3200 K for 4.5 ps, cooled it to 1400 K in 9 ps and then to 100 K, and relaxed it. r²SCAN at 500 eV (PAW, Γ point, dipole correction) then relaxed it for up to 12 steps, towards 0.12 eV/Å. Atoms tagged 0 stayed where the potentials put them, and those tagged 2 moved as one body. The undoped stacks' and crystalline oxides' values were calculated beforehand in the DFT code, with the same PAW files. A threshold shift is the vacuum step of a blank, which is the same stack with a layer of HfO₂, less this stack's.", "check_against_measurements": "This method missed its check: for six elements, differences between mean shifts were 0.32 V off, where 0.25 was allowed and predicting no change gives 0.44. That supports a large change's direction, and not its size. The other quantities are unchecked. No measured shift was compared for Mo. Measured with Ti alone, in other stacks: about +0.25 V for 1 nm of its oxide (Maeng et al., Applied Physics Letters 96, 082905, 2010).", "limits": "There is no silicon channel, gate metal or fixed charge, and the layer was put at the interface by hand. The potentials have no explicit long-range electrostatics. PET-MAD's energies favour large dipoles more than r²SCAN's do, so it probably exaggerates differences between layers. The slab's free faces can set its gap. The melt's height is fixed by an assumed volume for each oxide, which the added thickness mostly repeats.", "note": "This is one small glass. Its step scatters from glass to glass by 0.6 to 1.2 V, depending on the layer, so only the mean of many is a prediction. A state's shares are as the DFT code divides it among the atoms, and another division would give other shares.", "zero_of_the_shifts": "The blank only adds HfO₂ to HfO₂, which should shift nothing, yet its vacuum step lies 0.26 ± 0.05 V from that of the stack with no layer, for an unknown cause. So the zero of these shifts is unsure by about that much, and those from the blank were mostly more negative than the measured ones. This layer's mean shift is negative from the blank and positive from the stack with no layer, so the calculation doesn't show which way it moves a threshold.", "threshold_shift_of_all_cells_V": {"mean": -0.128, "standard_error": 0.061, "cells": 125, "mean_from_the_stack_with_no_layer": 0.131}, "r2SCAN": {"vacuum_step_hafnia_less_silica_eV": -1.519, "slab_gap_eV": 2.292, "highest_filled_state_shares": {"O": 0.95, "Si": 0.0, "Hf": 0.05, "Ti": 0.0, "Mo": 0.0}, "lowest_empty_state_shares": {"O": 0.38, "Si": 0.02, "Hf": 0.01, "Ti": 0.03, "Mo": 0.57}, "threshold_shift_V": 0.097, "largest_force_left_eV_per_angstrom": 0.117, "dopants": {"Mo": {"effective_coordination_number": 4.64, "oxygen_bond_angstrom": 1.862, "share_of_its_oxygens_on_Si": 0.36, "share_of_its_oxygens_on_Hf": 0.45}, "Ti": {"effective_coordination_number": 4.15, "oxygen_bond_angstrom": 1.855, "share_of_its_oxygens_on_Si": 0.23, "share_of_its_oxygens_on_Hf": 0.59}}, "Si_O_Si_bridges": 42, "oxygens_on_one_Si": 12, "O_O_bonds": 0}, "structure_from_the_learned_potentials": {"cell_angstrom": [10.5, 10.5, 29.0], "elements": "O O Si O O O O O O Si Si O Si Si Si O O O Si O O O Si O O O Si Si O O Si O O O Si O Si O O Si O O O O O Si O Si O Si Si O O Si Si Si O O O O O Si O O O O Si Si O O O O Hf Hf O Hf O O Hf O Hf O O Hf Hf O Hf O Hf O O O O O O Hf O O O O O Hf O Hf O O Hf Hf O O Hf O O O O O O O O O Hf O O O O Hf O O Hf Hf Hf O O Hf O Hf Hf O O O O O Hf O Ti Mo O O O O O O O O O O O O O Mo Ti Ti O Ti O O Ti Ti O O", "tags": "10000100011111010100010000011110100100011101110110011100100100010010101011121212111122212122221111112211112121212221212212112212111122222222112211111111111111111111111111", "positions_angstrom": [[5.271, 4.312, 9.982], [2.27, 1.735, 8.209], [4.449, 5.534, 6.012], [8.019, 7.15, 5.019], [8.524, 3.012, 6.244], [10.16, 5.292, 10.23], [5.318, 6.712, 5.271], [0.569, 9.319, 8.459], [6.514, 10.289, 7.509], [2.812, 0.725, 9.431], [2.572, 8.037, 11.661], [5.701, 8.527, 9.377], [1.272, 1.929, 11.492], [6.995, 9.185, 16.657], [6.81, 8.898, 8.327], [1.457, 4.904, 12.548], [5.598, 1.404, 5.646], [8.322, 9.049, 8.96], [6.651, 0.181, 5.911], [6.735, 7.722, 7.217], [9.37, 0.597, 7.663], [7.908, 7.644, 13.195], [8.494, 4.187, 7.356], [1.124, 5.967, 8.135], [9.398, 8.479, 6.71], [2.342, 7.92, 6.988], [1.857, 1.486, 6.622], [9.595, 3.744, 10.042], [1.577, 0.675, 10.505], [2.347, 7.358, 13.151], [7.24, 2.83, 12.072], [7.057, 4.287, 8.057], [4.015, 5.034, 12.122], [2.818, 5.676, 5.918], [5.484, 4.293, 8.401], [2.592, 2.877, 11.356], [4.62, 2.615, 6.144], [8.17, 0.663, 5.474], [8.886, 5.684, 6.94], [5.398, 7.924, 10.81], [1.215, 7.936, 19.425], [6.144, 6.522, 11.151], [1.88, 10.378, 6.39], [3.859, 7.487, 10.852], [0.068, 2.724, 10.793], [1.068, 6.041, 9.775], [4.791, 5.529, 7.607], [2.627, 4.458, 11.538], [2.543, 10.238, 15.098], [1.972, 9.331, 7.623], [1.638, 6.504, 6.668], [3.088, 9.555, 12.052], [8.159, 3.285, 10.779], [5.443, 5.086, 11.386], [9.27, 1.555, 6.34], [6.573, 7.714, 5.597], [1.347, 7.45, 10.654], [0.367, 1.914, 6.063], [4.869, 4.063, 5.412], [5.238, 7.576, 14.264], [4.868, 2.918, 7.746], [9.285, 6.987, 6.058], [3.149, 9.836, 8.615], [5.856, 9.118, 11.813], [9.59, 3.572, 8.384], [6.321, 9.27, 5.125], [1.507, 6.031, 13.711], [9.541, 9.507, 7.966], [1.055, 1.622, 13.068], [3.066, 2.214, 5.824], [2.339, 5.098, 10.097], [0.346, 6.641, 5.666], [4.888, 4.519, 19.736], [8.16, 3.976, 19.905], [2.27, 8.514, 16.806], [3.145, 0.683, 22.444], [8.736, 7.897, 19.487], [8.395, 9.774, 21.965], [4.906, 10.264, 19.745], [6.644, 7.369, 23.978], [9.015, 7.375, 14.824], [5.083, 10.098, 13.903], [10.204, 5.405, 20.196], [3.992, 8.667, 15.426], [10.145, 5.93, 22.455], [3.141, 4.556, 23.928], [8.398, 3.266, 23.551], [7.75, 10.14, 17.725], [4.896, 8.517, 23.549], [6.767, 5.636, 20.398], [1.396, 7.046, 22.162], [4.894, 1.801, 22.158], [4.896, 7.048, 22.16], [3.143, 9.807, 23.912], [6.325, 8.744, 19.607], [8.231, 9.904, 19.69], [3.303, 3.255, 19.884], [10.475, 8.913, 15.096], [4.027, 4.102, 17.623], [1.568, 0.592, 18.029], [10.144, 7.368, 23.978], [3.145, 5.93, 22.455], [3.068, 0.547, 20.394], [1.614, 4.521, 19.864], [4.644, 1.026, 18.258], [9.16, 2.512, 18.87], [6.644, 5.933, 22.452], [3.163, 2.218, 18.012], [10.149, 2.116, 23.971], [10.115, 3.546, 16.513], [8.395, 8.52, 23.55], [2.738, 2.493, 15.928], [8.4, 4.525, 21.972], [1.399, 1.8, 22.153], [1.391, 9.772, 21.964], [3.522, 8.875, 19.217], [6.647, 9.812, 23.921], [7.598, 9.237, 15.128], [4.9, 9.773, 21.966], [10.15, 4.558, 23.929], [1.501, 9.896, 19.761], [3.145, 2.113, 23.978], [6.409, 3.268, 19.576], [3.893, 6.762, 16.465], [4.891, 4.522, 21.972], [4.894, 3.266, 23.553], [6.381, 4.217, 12.376], [6.646, 4.559, 23.923], [3.081, 7.122, 18.439], [6.882, 7.025, 18.883], [10.224, 6.838, 18.612], [3.118, 5.845, 20.291], [8.394, 7.049, 22.161], [10.147, 0.681, 22.445], [6.645, 2.119, 23.974], [1.395, 8.516, 23.549], [6.645, 0.683, 22.446], [3.148, 7.366, 23.981], [10.144, 9.81, 23.92], [8.396, 1.8, 22.158], [0.409, 0.996, 15.88], [6.74, 0.592, 20.366], [1.398, 3.265, 23.551], [1.395, 4.521, 21.97], [8.802, 4.773, 16.576], [4.604, 0.427, 12.251], [10.124, 0.141, 20.211], [5.363, 9.364, 16.61], [7.387, 3.579, 16.272], [5.145, 4.488, 14.921], [7.845, 2.756, 13.571], [4.128, 0.879, 10.419], [1.228, 3.034, 18.553], [2.264, 5.333, 14.955], [8.323, 5.314, 18.358], [8.099, 5.482, 14.916], [6.192, 1.537, 11.942], [3.65, 1.492, 13.2], [10.348, 9.155, 17.713], [0.862, 9.699, 16.392], [1.976, 1.424, 14.69], [6.926, 4.055, 14.628], [4.999, 6.32, 18.709], [10.442, 2.176, 17.651], [1.521, 5.744, 18.236], [0.01, 6.501, 13.956], [3.773, 4.967, 15.951], [6.48, 8.64, 13.606], [7.27, 7.599, 16.99], [9.758, 6.499, 16.65]]}, "structure_after_r2SCAN": {"cell_angstrom": [10.5, 10.5, 29.0], "elements": "O O Si O O O O O O Si Si O Si Si Si O O O Si O O O Si O O O Si Si O O Si O O O Si O Si O O Si O O O O O Si O Si O Si Si O O Si Si Si O O O O O Si O O O O Si Si O O O O Hf Hf O Hf O O Hf O Hf O O Hf Hf O Hf O Hf O O O O O O Hf O O O O O Hf O Hf O O Hf Hf O O Hf O O O O O O O O O Hf O O O O Hf O O Hf Hf Hf O O Hf O Hf Hf O O O O O Hf O Ti Mo O O O O O O O O O O O O O Mo Ti Ti O Ti O O Ti Ti O O", "tags": "10000100011111010100010000011110100100011101110110011100100100010010101011121212111122212122221111112211112121212221212212112212111122222222112211111111111111111111111111", "positions_angstrom": [[5.288, 4.299, 9.98], [2.27, 1.735, 8.209], [4.449, 5.534, 6.012], [8.019, 7.15, 5.019], [8.524, 3.012, 6.244], [10.199, 5.292, 10.229], [5.318, 6.712, 5.271], [0.569, 9.319, 8.459], [6.514, 10.289, 7.509], [2.836, 0.73, 9.414], [2.607, 8.047, 11.632], [5.653, 8.494, 9.306], [1.33, 1.96, 11.444], [7.181, 9.255, 16.424], [6.81, 8.898, 8.327], [1.513, 4.925, 12.474], [5.598, 1.404, 5.646], [8.317, 9.052, 8.964], [6.651, 0.181, 5.911], [6.735, 7.722, 7.217], [9.37, 0.597, 7.663], [8.044, 7.61, 13.083], [8.494, 4.187, 7.356], [1.124, 5.967, 8.135], [9.398, 8.479, 6.71], [2.342, 7.92, 6.988], [1.857, 1.486, 6.622], [9.632, 3.751, 10.026], [1.617, 0.674, 10.499], [2.437, 7.37, 13.132], [7.292, 2.802, 12.011], [7.057, 4.287, 8.057], [4.076, 5.026, 12.118], [2.818, 5.676, 5.918], [5.484, 4.293, 8.401], [2.652, 2.898, 11.277], [4.62, 2.615, 6.144], [8.17, 0.663, 5.474], [8.886, 5.684, 6.94], [5.41, 7.898, 10.749], [1.471, 7.908, 19.237], [6.184, 6.519, 11.113], [1.88, 10.378, 6.39], [3.881, 7.461, 10.835], [0.118, 2.729, 10.744], [1.1, 6.046, 9.772], [4.791, 5.529, 7.607], [2.696, 4.476, 11.487], [2.673, 10.247, 14.956], [1.972, 9.331, 7.623], [1.638, 6.504, 6.668], [3.152, 9.563, 11.987], [8.203, 3.265, 10.729], [5.499, 5.077, 11.376], [9.27, 1.555, 6.34], [6.573, 7.714, 5.597], [1.371, 7.459, 10.647], [0.367, 1.914, 6.063], [4.869, 4.063, 5.412], [5.408, 7.573, 14.09], [4.868, 2.918, 7.746], [9.285, 6.987, 6.058], [3.149, 9.836, 8.615], [5.916, 9.131, 11.682], [9.59, 3.572, 8.384], [6.321, 9.27, 5.125], [1.571, 6.036, 13.655], [9.541, 9.507, 7.966], [1.117, 1.678, 13.019], [3.066, 2.214, 5.824], [2.404, 5.133, 10.056], [0.346, 6.641, 5.666], [5.122, 4.535, 19.491], [8.378, 3.988, 19.665], [2.44, 8.482, 16.607], [3.397, 0.682, 22.19], [8.958, 7.891, 19.248], [8.646, 9.774, 21.711], [5.16, 10.266, 19.485], [6.895, 7.369, 23.724], [9.095, 7.404, 14.77], [5.149, 10.087, 13.802], [10.439, 5.41, 19.965], [4.157, 8.664, 15.23], [10.396, 5.93, 22.201], [3.392, 4.556, 23.675], [8.65, 3.265, 23.297], [7.971, 10.184, 17.48], [5.148, 8.517, 23.295], [7.007, 5.667, 20.138], [1.648, 7.046, 21.909], [5.145, 1.8, 21.904], [5.147, 7.048, 21.906], [3.394, 9.806, 23.658], [6.567, 8.748, 19.298], [8.492, 9.904, 19.436], [3.536, 3.263, 19.699], [10.574, 8.928, 14.98], [4.215, 4.106, 17.471], [1.843, 0.58, 17.802], [10.395, 7.368, 23.724], [3.397, 5.929, 22.201], [3.311, 0.574, 20.121], [1.853, 4.516, 19.627], [4.913, 1.037, 18.007], [9.353, 2.541, 18.586], [6.896, 5.932, 22.198], [3.381, 2.178, 17.871], [10.4, 2.115, 23.718], [10.401, 3.54, 16.248], [8.647, 8.52, 23.296], [2.91, 2.51, 15.804], [8.652, 4.524, 21.718], [1.651, 1.8, 21.899], [1.642, 9.772, 21.711], [3.751, 8.881, 18.988], [6.899, 9.812, 23.667], [7.714, 9.363, 14.883], [5.152, 9.773, 21.712], [10.401, 4.558, 23.675], [1.749, 9.884, 19.519], [3.397, 2.112, 23.724], [6.634, 3.278, 19.362], [4.071, 6.73, 16.246], [5.142, 4.522, 21.718], [5.146, 3.265, 23.299], [6.466, 4.203, 12.327], [6.897, 4.559, 23.669], [3.308, 7.118, 18.23], [7.124, 7.027, 18.594], [10.469, 6.837, 18.41], [3.368, 5.85, 20.046], [8.645, 7.049, 21.907], [10.398, 0.681, 22.191], [6.896, 2.118, 23.72], [1.647, 8.516, 23.295], [6.896, 0.683, 22.192], [3.399, 7.366, 23.727], [10.396, 9.81, 23.666], [8.648, 1.8, 21.904], [0.556, 0.984, 15.72], [6.994, 0.578, 20.114], [1.649, 3.264, 23.297], [1.647, 4.52, 21.716], [9.047, 4.726, 16.384], [4.662, 0.423, 12.174], [10.372, 0.171, 19.972], [5.54, 9.299, 16.454], [7.618, 3.526, 16.173], [5.292, 4.437, 14.822], [7.928, 2.698, 13.492], [4.172, 0.894, 10.364], [1.433, 3.008, 18.376], [2.333, 5.298, 14.868], [8.53, 5.324, 18.126], [8.246, 5.447, 14.798], [6.245, 1.519, 11.868], [3.718, 1.516, 13.113], [10.582, 9.198, 17.612], [1.044, 9.692, 16.223], [2.131, 1.453, 14.572], [7.07, 4.013, 14.561], [5.249, 6.336, 18.447], [10.666, 2.183, 17.41], [1.753, 5.731, 18.005], [0.084, 6.536, 13.867], [3.888, 4.937, 15.807], [6.644, 8.641, 13.412], [7.592, 7.661, 16.677], [9.99, 6.468, 16.476]]}, "run_times": ["melt and quench of 2 cells with the learned potential PET-MAD, 64 runs (170 atoms): 2,052 to 5,872 s each on 4 vCPUs (AMD EPYC, Intel Xeon).", "r²SCAN relaxation, 127 runs (170 atoms): 117 to 719 s each on 16 vCPUs (AMD EPYC, Intel Xeon).", "HSE06 single point, 4 runs (170 atoms): 478 to 1,026 s each on 16 vCPUs (AMD EPYC, Intel Xeon)."]}